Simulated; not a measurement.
{"step": "As–H → bare As + H in a nearby bond, in a cell of charge +1", "site": "a dangling bond on As, backed by two Ga and one In", "place": "1.0 Å into the In₀.₅Ga₀.₅As from interface 1, the upper (110) face of In₀.₅Ga₀.₅As under Al₂O₃", "stack": "Al₂O₃ on In₀.₅Ga₀.₅As(110)", "series": ["H that leaves one passivated site, to end in a nearby bond (at H112, a dangling bond on As, backed by two Ga and one In) in a stack of Al₂O₃ on In₀.₅Ga₀.₅As(110), by the charge", "the step X–H → bare X + H in a nearby bond, in a cell of charge +1 (X is the site's own atom), at the dangling bonds in a stack of Al₂O₃ on In₀.₅Ga₀.₅As(110)"], "model": "The clean cell has 262 atoms and is 11.8 × 12.5 Å in the plane. It repeats 18 Å of In₀.₅Ga₀.₅As and 12 Å of amorphous Al₂O₃, with no vacuum. The cell is a periodic stack of 18 Å of In₀.₅Ga₀.₅As(110), at its own r²SCAN lattice in the plane, and 12 Å of amorphous Al₂O₃, of about 3.2 g/cm³. The alloy is ordered, with In and Ga in alternate (110) planes, and Ga in the outer ones. The channel's two faces have 8 Ga–O, 4 As–Al, 2 Ga–H and 2 As–H bonds. The film has just enough oxygen to close every shell. The learned potentials NEP89 and PET-MAD melted the film and cooled it over about 110 ps, with restraints that kept the faces' chosen bonds, the layers and a small dipole, and kept it from crystallising. It was chosen from several such quenches for a clean gap and a weak field in the channel, in r²SCAN. r²SCAN made and undid 12 defects in it, to let it settle, and relaxed its atoms and its period. A real interface has many local structures, and this is only one model. Its faces' As was allowed to bond to the film's metal but not to O, which sets a large dipole. Six As and two Ga atoms there are threefold. In HSE06 the film's bands, and probably its defects' levels with them, lie 1.5 eV lower against the channel than on a cation-terminated (001) face, and the barrier for electrons is 1.2 eV in place of 2.8. Measured barriers are nearer the latter.", "method": "Plane-wave PAW DFT in our DFT code, with waves that fade out about a cutoff of 510 eV and end at 561, the one k-point (¼, ¼, ¼) and 0.01 eV of Gaussian smearing. A model of springs sketched routes for this step, with its possible partners and the sides from which they meet. A learned potential followed those, and proposed 3 routes. The meta-GGA r²SCAN took a single point at each one's top, and relaxed the ends of the lowest 2, with all atoms free in a fixed lattice. It ran a climbing-image nudged elastic band of five inner images on 1 of them. The screened hybrid HSE06 then relaxed that route's ends and band again. The values in the double range-separated hybrid HISS are single points on HSE06's structures. A charge's periodic images are removed by this study's own solution of Komsa and Pasquarello's model for layered dielectrics. A band edge is the bulk's in the same functional, lined up by the potential in its layer. Every functional's start, top and end were solved with a search for lower electronic states. This is one step at one site of one model, and another mechanism can be lower. The energies have no vibrations, tunnelling or temperature.", "known_errors": "Against 10 measured activation energies of H₂'s reaction with dangling bonds and of the H's loss, with zero-point terms, HSE06 was 0.35 eV off on average (16% of their size). That missed our marks, but beat predicting no change between like cases. The others' mean misses were: HISS 0.36 eV (17%), r²SCAN 0.39 eV (18%). At the Si and Ge of a channel, its barriers counted from H₂ in the gas were on average 0.33 eV too low (21%), and its energies to free an H atom 0.48 eV too high (18%). Some of the measured barriers count from H₂ dissolved in the oxide, which could move that first error by 0.1 eV (6%) either way. Those are all in Si, SiGe, SiC or SiO₂, and no other material's, passivant's or step's energy was checked. This stack's HSE06 barrier for holes from In₀.₅Ga₀.₅As into amorphous Al₂O₃, as a mean over its interfaces, is 1.04 eV (39%) over one laboratory's measurement. This stack's HSE06 barrier for electrons from the valence edge of In₀.₅Ga₀.₅As into amorphous Al₂O₃, as a mean over its interfaces, is 1.63 eV (48%) under the median of 2 laboratories' measurements. In 162 cases drawn at random, a wider search from another seed found a top over 0.1 eV lower in r²SCAN for 11, by up to 1.05 eV (65% of its barrier). In 124 cases, VASP's r²SCAN barrier on the same structures differed by 0.01 eV on average (0.9%).", "notes": ["In HSE06 As103 doesn't end bare, but bonded to Al250 too.", "In HSE06 and r²SCAN H263 ends on As105 alone, and not midway in a bond.", "In HSE06 the path passes a well of at least 0.30 eV, so it is more than one step, and only one of its tops was climbed.", "In r²SCAN the path passes a well of at least 0.23 eV, so it is more than one step, and only one of its tops was climbed.", "In HSE06, HISS and r²SCAN the start has spin or a change of bonds elsewhere in the stack. Its energy then depends on this thin cell, so no barrier or reaction energy uses it.", "In HSE06 and HISS the top has spin or a change of bonds elsewhere in the stack. Its energy then depends on this thin cell, so no barrier or reaction energy uses it.", "In HSE06, HISS and r²SCAN the end has a hole in the stack's own bands, or on atoms further from the site. Its energy then may depend on this thin cell, so no barrier or reaction energy uses it."], "conventions": "The reaction energy is the end's less the start's. Each is this route's own local minimum, with the reactants or the products side by side, and their lowest form can lie well under it. Atoms keep their numbers in the clean stack, but for added ones and the site's own H, which follow those, and z runs across the layers. Each near atom is given in one periodic image, so a bond may cross the cell's edge. An IAO charge is an atom's charge in our DFT code's intrinsic atomic orbitals. This thin cell's gap is wider than the bulk's, so it can hold a carrier on atoms that it would leave in a thick layer.", "bonds_in_HSE06": {"broken": ["As103–H263", "Ga104–As105"], "formed": ["As103–Al250", "As105–H263"]}, "eV over the neutral passivated site alone and a hole at the valence edge of In₀.₅Ga₀.₅As": {"top": {"r²SCAN": 1.28}}, "paths": {"HSE06": {"distance_along_it_angstrom": [0.0, 1.11, 2.15, 2.89, 3.98, 5.55, 6.96], "uncorrected_energy_eV": [0.0, 0.62, 0.41, 0.32, 1.12, 0.23, -0.05], "lengths_angstrom": {"As103–Al250": [3.75, 3.49, 2.8, 2.8, 2.86, 2.82, 2.79], "As103–H263": [1.51, 1.53, 1.54, 1.55, 1.93, 3.27, 4.01], "Ga104–As105": [2.69, 2.67, 2.66, 2.79, 3.07, 3.81, 3.08], "Ga104–H263": [3.39, 2.55, 2.1, 2.09, 1.99, 2.32, 2.71], "As105–H263": [4.25, 3.46, 3.08, 2.82, 1.96, 1.52, 1.52]}}, "r²SCAN": {"distance_along_it_angstrom": [0.0, 1.02, 2.14, 2.93, 4.19, 5.5, 6.82], "uncorrected_energy_eV": [0.0, 0.4, 0.47, 0.24, 1.05, 0.11, -0.22], "lengths_angstrom": {"As103–Al250": [3.73, 3.43, 2.77, 2.82, 2.85, 2.8, 2.78], "As103–H263": [1.52, 1.55, 1.55, 1.54, 1.92, 3.09, 3.97], "Ga104–As105": [2.69, 2.68, 2.66, 2.71, 3.07, 3.6, 3.12], "Ga104–H263": [3.37, 2.68, 2.1, 2.04, 1.97, 2.19, 2.7], "As105–H263": [4.25, 3.61, 3.11, 2.92, 1.98, 1.53, 1.52]}}}, "hydrogen's_vibrations_in_r²SCAN": {"moving_atoms_with_all_others_held": ["H263"], "harmonic_modes_per_cm": {"start": [429, 466, 2169], "top": ["887i", 618, 751], "end": [575, 583, 2140]}, "zero_point_energy_to_add_eV": {"barrier": {"H": -0.105, "D": -0.074}, "reverse_barrier": {"H": -0.12, "D": -0.085}, "reaction_energy": {"H": 0.015, "D": 0.01}}}, "electrons_in_HSE06": {"gap of In₀.₅Ga₀.₅As, eV": 0.52, "start": {"iao_charges": {"H263": -0.04, "As103": -0.03, "Ga104": 0.54, "As105": -0.09}, "hirshfeld_spins": {"As105": 0.68}}, "top": {"iao_charges": {"H263": 0.06, "As103": -0.22, "Ga104": 0.65, "As105": -0.09}, "hirshfeld_spins": {"As105": 0.71}}, "end": {"iao_charges": {"H263": 0.0, "As103": -0.21, "Ga104": 0.57, "As105": -0.16}, "hirshfeld_spins": {"As62": 0.03, "As64": 0.03, "As65": 0.03, "As71": 0.03}}}, "ends_in_HSE06": {"start": [{"atom": "H263", "bonds_angstrom": {"As103": 1.513}}, {"atom": "As103", "bonds_angstrom": {"H263": 1.513, "Ga107": 2.471, "Ga104": 2.645, "In91": 2.712}, "bond_angles_degrees": [99.5, 103.5, 103.9, 105.8, 110.2, 129.8]}, {"atom": "Ga104", "bonds_angstrom": {"O113": 1.934, "O193": 2.115, "As93": 2.486, "As103": 2.645, "As105": 2.685}}, {"atom": "As105", "bonds_angstrom": {"Ga106": 2.487, "In94": 2.671, "Ga104": 2.685}, "bond_angles_degrees": [104.4, 112.6, 125.3]}], "end": [{"atom": "H263", "bonds_angstrom": {"As105": 1.522}}, {"atom": "As103", "bonds_angstrom": {"Ga107": 2.469, "Ga104": 2.543, "In91": 2.726, "Al250": 2.79}, "bond_angles_degrees": [94.8, 98.1, 106.6, 113.4, 116.6, 121.2]}, {"atom": "Ga104", "bonds_angstrom": {"O113": 1.898, "O193": 2.151, "As93": 2.492, "As103": 2.543}, "bond_angles_degrees": [73.3, 101.3, 108.9, 110.7, 119.5, 130.0]}, {"atom": "As105", "bonds_angstrom": {"H263": 1.522, "Ga106": 2.471, "In94": 2.632}, "bond_angles_degrees": [80.7, 85.6, 104.6]}]}, "near_atoms_in_HSE06_angstrom": {"start": {"H263": [-0.8, 2.07, 0.97], "As103": [-0.03, 1.98, -0.32], "As105": [-0.02, -1.9, -0.31], "Ga104": [1.76, 0.07, 0.05], "O193": [2.52, -1.16, 1.6], "As93": [2.49, 0.14, -2.33], "In91": [-1.94, 2.22, -2.23], "O113": [2.92, 1.17, 1.14], "In94": [-1.95, -1.92, -2.16], "O246": [-2.0, 0.66, 3.05], "O217": [-1.65, -2.48, 2.62], "Al250": [-1.71, 2.38, 3.01], "Ga107": [1.07, 4.19, -0.3], "O185": [-2.96, 2.42, 1.75], "Al147": [3.25, 0.16, 2.62], "Ga106": [1.05, -4.14, -0.51], "Ga82": [0.98, 0.15, -4.36], "Al189": [3.07, -2.77, 1.79], "O115": [2.02, 3.84, 1.51], "O262": [0.13, -4.22, 2.28], "As79": [-0.44, -1.89, -4.35], "O114": [2.42, -4.15, 0.9], "Al234": [3.43, 2.8, 1.8], "O211": [-0.6, 3.74, 3.14], "In88": [3.94, -1.99, -2.46], "As95": [2.34, -4.03, -2.58], "Al243": [1.05, 4.38, 2.9]}, "top, those over 0.1 Å from the start": {"H263": [0.0, 0.0, 0.0], "As103": [-0.27, 1.89, 0.24], "As105": [-0.19, -1.92, -0.34], "Ga104": [1.98, 0.2, 0.08], "In91": [-1.87, 2.17, -1.99], "O113": [3.07, 1.25, 1.18], "In94": [-2.07, -1.96, -2.2], "O246": [-2.04, 0.66, 2.96], "Al250": [-1.6, 2.37, 2.73], "Ga107": [1.05, 4.03, -0.24], "O185": [-3.02, 2.44, 1.65], "Al234": [3.51, 2.88, 1.84]}, "end, those over 0.1 Å from the start": {"H263": [0.65, -1.55, -1.44], "As103": [-0.22, 1.97, 0.27], "As105": [-0.19, -2.01, -0.26], "Ga104": [1.74, 0.36, 0.13], "O193": [2.48, -1.05, 1.58], "In91": [-1.82, 2.14, -1.93], "O113": [3.05, 1.28, 1.16], "In94": [-2.04, -2.03, -2.13], "O246": [-2.04, 0.68, 2.94], "Al250": [-1.59, 2.38, 2.67], "Ga107": [1.01, 4.06, -0.21], "O185": [-3.03, 2.46, 1.63], "Al189": [3.02, -2.68, 1.77], "Al234": [3.49, 2.89, 1.84], "In88": [3.89, -1.99, -2.37]}}, "run_times": ["r²SCAN relaxation in our DFT code (262 atoms): 150 s on 16 vCPUs (AMD EPYC).", "r²SCAN single point with a search for lower states in our DFT code, 4 runs (262 atoms): 126 to 243 s each on 32 vCPUs (AMD EPYC, Intel Xeon).", "sketches of the reaction's routes from a model of springs: 4 s on 2 vCPUs (AMD EPYC).", "searches for saddles and their ends with a learned potential, and not DFT (262 atoms): 24 s on one shared H100.", "r²SCAN single point in our DFT code, 3 runs (262 atoms): 104 to 171 s each on 32 vCPUs (AMD EPYC 9755, Intel Xeon).", "r²SCAN relaxation of a reaction's end in our DFT code, 4 runs (262 atoms): 287 to 451 s each on 32 vCPUs (AMD EPYC, AMD EPYC 9755, Intel Xeon).", "r²SCAN elastic band in our DFT code (262 atoms): 3,031 s on 32 vCPUs (AMD EPYC).", "HSE06 relaxation in our DFT code (262 atoms): 30 s on one H200.", "HSE06 single point with a search for lower states in our DFT code (262 atoms): 59 s on one H200.", "HSE06 relaxation of a reaction's end in our DFT code, 2 runs (262 atoms): 519 to 1,851 s each on 32 vCPUs (AMD EPYC, Intel Xeon).", "HSE06 elastic band in our DFT code (262 atoms): 405 s on one H100.", "HSE06 single point with a search for lower states in our DFT code, 3 runs (262 atoms): 60 to 67 s each on one H100.", "HISS single point with a search for lower states in our DFT code, 4 runs (262 atoms): 71 to 85 s each on one H100.", "r²SCAN displacements of hydrogen in our DFT code, 3 runs (262 atoms): 277 to 471 s each on 32 vCPUs (AMD EPYC)."]}